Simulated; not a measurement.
{"fragment": "SiI", "formula": "SiI", "face": "Ti₅Si₃(0001)", "about": "Part of a network of reactions for the thermal atomic layer deposition of Ti5Si3 on itself. The slab was cut from the crystal at rev-vdW-DF2's lattice (a = 7.444, c = 5.105 Å), and is 7.7 Å thick, with its lowest 53% of atoms held and Si and Ti outermost. In rev-vdW-DF2 it had the lowest surface energy of 13 endings of 3 low-index faces that aren't polar, each in its smallest cell, at chemical potentials midway between those of the film's equilibria with its two neighbouring solids. It's a magnet in rev-vdW-DF2, with up to 0.3 μB on an atom, and the learned potentials that proposed its structures take no spin. In rev-vdW-DF2's tests of this slab with Cl, CO and an adatom, a finer k-mesh than the energies' moved an energy of adsorption by up to 0.005 eV (0.2%), and more held layers by 0.08 eV (3.8%), where the percentages are of those energies' mean size. The moments lie in the slab's held underside, and the calculated crystal has none. They vary by a few μB a cell with the method and the k-mesh, at little cost in energy. r²SCAN+rVV10 would make the clean slab a stronger magnet, and 10 meV an atom lower than without spin, but that state isn't used.", "method": "Plane-wave PAW DFT. rev-vdW-DF2 made the structures and vibrations, from starts that learned potentials proposed, and r²SCAN+rVV10, optB88-vdW and RPBE are single points on those structures. optB88-vdW is close kin to rev-vdW-DF2, so their agreement shows little, and RPBE has no dispersion, so it binds large fragments too weakly. A star marks what is adsorbed. Each fragment is alone in its cell on a clean face, where a film that grows is crowded and rough. Energies are electronic, with no zero-point energy unless they say so. The slab is Ti54Si36, with its lowest 48 atoms held, in a cell of 1.44 nm² by 25 Å, with a dipole correction. Its k-mesh is 2×2 shifted for structures and 3×3 shifted for energies, which are extrapolated from a Gaussian smearing of 0.2 eV. Each energy had a search for lower electronic states. rev-vdW-DF2's also tested for a magnet, and the other methods have spin only where it found one. Free molecules and solids were relaxed in rev-vdW-DF2 too, in cells and meshes of their own, and each method has one cutoff for them and the slab. Atoms count as bonded within 1.22 times the sum of their covalent radii plus 0.1 Å, and hollows of different stacking aren't told apart. Wavenumbers are with the slab held still, so by the reduced mass the stretch of a bond to one of its atoms is too low, by up to about half where that atom is much the lighter.", "search": "The learned potential PET-MAD relaxed 40 starts, which were made by docking it at random sites. It then tried 16 changes to the lowest. Another learned potential relaxed 48 more starts. DFT relaxed 2 of the proposed structures.", "known_errors": ["Against 9 binding energies of H, O and small molecules on Ru, Rh and Ir, derived from measurements, the mean absolute error was 0.33 eV (29% of the mean size) in rev-vdW-DF2, 0.49 (43%) in r²SCAN+rVV10, 0.33 (29%) in optB88-vdW and 0.29 (25%) in RPBE. In rev-vdW-DF2, all of them were too strong. RPBE's error is mostly that of NH₃ and two alkanes, which it binds too weakly or not at all. In rev-vdW-DF2, 7 differences between them of over 0.2 eV (0.61 on average) were 25% off, and 100% had the right sign. So rev-vdW-DF2 missed our pass mark (0.2 eV and 25%, with differences under 50% off and 85% right in sign). Trends between faces are barely tested. No measured case had a halogen, a precursor or a large ligand, or was on Mo or a compound.", "A random 75 early fragments were searched again, about three times as hard and from another seed. In rev-vdW-DF2 that found a state over 0.1 eV lower (3% of a mean formation energy) in 6 of them, by at most 0.8 eV. The larger ones among them had had about 50 to 65 starts on PET-MAD, where later ones have 112."], "first_starts_that_became_something_else_on_PET-MAD": {"I* + Si*": 25}, "formation_energy_eV": {"reaction": "SiH4(g) + HI(g) → SiI* + 2.5 H2(g)", "rev-vdW-DF2": -2.04, "r²SCAN+rVV10": -1.98, "optB88-vdW": -1.95, "RPBE": -1.27, "range": "0.77 eV, 43% of their mean size (0.09 eV without RPBE)", "signs": "agree"}, "in_rev-vdW-DF2": {"bonded": "Si to 1 Si and 3 Ti; I to 1 Ti", "bonds_to_the_slab_Å": {"Si1–Ti(s)": [2.38, 2.58, 2.92], "Si1–Si(s)": [2.71], "I2–Ti(s)": [2.97]}, "own_bonds_Å": {"Si1–I2": 2.52}, "bader_charge_e": -0.71, "bader_charges_e": {"Si1": -0.29, "I2": -0.42}, "work_function_eV": {"clean": 4.54, "with_it": 4.53}, "d_band_centre_of_the_bonded_atoms_when_clean_eV": 0.95, "moment_of_the_cell_μB": {"clean": 2.07, "with_it": 0.44}, "largest_move_of_a_slab_atom_Å": 0.22, "wavenumbers_cm-1": "34 52 89 111 213 389", "poses_and_their_eV_above_it_on_the_structures_mesh": [["Si to 1 Si and 3 Ti; I to 1 Ti", 0.0], ["Si to 3 Ti; I to 1 Ti", 0.05]], "structure_Å": "Si1 0.00 0.00 1.60; I2 -0.69 -2.07 2.88; Ti(s) -0.71 -1.82 -0.08; Ti(s) -2.07 1.00 -0.20; Ti(s) 1.03 1.21 -0.17; Si(s) 1.83 -1.23 0.02"}, "doubts": ["Some of these results are doubtful; see the notes after them."], "notes_on_the_results": {"doubts": ["It has no spin in r²SCAN+rVV10, which would make the slab a stronger magnet. Its energy includes rev-vdW-DF2's change with spin less the clean slab's, of -0.01 eV.", "It had the program's warning on its electronic state: unconfirmed state."]}, "run_times": ["a search for a fragment's poses with the learned potential PET-MAD (92 atoms): 153 s on 16 vCPUs (AMD EPYC).", "relaxations with a learned potential, and not DFT (92 atoms): 8 s on one shared H100.", "rev-vdW-DF2 relaxation of a slab, 3 runs (90 to 92 atoms): 360 to 973 s each on 16 vCPUs (AMD EPYC, Intel Xeon).", "rev-vdW-DF2 single point on a slab, with a search for lower electronic states, 6 runs (90 to 92 atoms): 38 to 9,352 s each on 16 vCPUs (AMD EPYC, Intel Xeon).", "r²SCAN+rVV10 single point on a slab, with a search for lower electronic states, 2 runs (90 to 92 atoms): 246 to 334 s each on 16 vCPUs (AMD EPYC, Intel Xeon).", "optB88-vdW single point on a slab, with a search for lower electronic states, 2 runs (90 to 92 atoms): 889 to 4,198 s each on 16 vCPUs (AMD EPYC, Intel Xeon).", "RPBE single point on a slab, with a search for lower electronic states, 2 runs (90 to 92 atoms): 1,175 to 1,431 s each on 16 vCPUs (AMD EPYC).", "rev-vdW-DF2 force constants of an adsorbate by finite differences in the DFT code (92 atoms): 453 s on 16 vCPUs (AMD EPYC)."]}